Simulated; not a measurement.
{"material": "amorphous Hf₆₀Ba₂₇Zr₇Si₆ oxide", "family": "amorphous high-κ oxides", "design": {"base": "Hf", "second": "Si", "second_percent": 6, "third": "Ba", "third_percent": 27, "fourth": "Zr", "fourth_percent": 7, "nitrogen": 0}, "nominal_atomic_percent": {"Ba": 9.89, "Hf": 21.98, "O": 63.37, "Si": 2.2, "Zr": 2.56}, "method": "The learned potential PET-MAD-S 1.6 cooled 6 melts of about 100 atoms (starting temperature 4500 K) at 99 K/ps, with its pressure corrected to DFT's, to 45% of their starting temperature, and then to 300 K in a few ps. r²SCAN+rVV10 then relaxed each glass's atoms and volume at 0 K. Springs kept the hot anions from pairing. So fast a quench leaves more disorder than a real glass has, and the composition may really crystallise or unmix. VASP then calculated the cells in r²SCAN+rVV10 at one k-point, without spin. A cell counts as relaxed if no force is over 0.15 eV/Å. A learned potential proposes how the ions follow a strain or a field, and directions in which it slides are pinned. That can leave one cell's modulus a fifth too high. The moduli are Voigt's averages, an upper bound. Neighbours are counted within 1.32 times the cation's usual distance to its three nearest anions, and their means are over the cations. The mean bond length averages each kind of bond's median. The formation energy is from the elements' crystals and molecules, whose runs had their own cutoff and k-meshes, with no correction. The electrons' responses are plain r²SCAN's. The spectrum is of independent electrons on a finer mesh, with the empty bands raised by HSE06's shift. Tauc's line is fitted where α is 30,000 to 200,000 per cm, and no gap is given where it ends well below the cells' lowest transitions. The index is at 633 nm, from ε∞ in a finite field, with that spectrum's dispersion.", "check_against_measurements": {"summary": "Against measurements on dense films and bulk glasses of oxides and oxynitrides, this method's mean error, and its root-mean-square error in a change, were: density 1% low and 5% (45 cases); Young's modulus 18% low and 21% (29 cases); index 1% high and 3% (34 cases); dielectric constant κ 3% low and 37% (76 cases); Tauc gap 13% low and 23% (31 cases, and 1 with no value). Over amorphous materials of all sorts, they were 1% high and 2% for 50 bond lengths, and 1% high and 13% for 53 coordination numbers. No formation energy or thermal conductivity was compared.", "properties": {"density": {"bar": "met", "least_change_taken_as_resolved": "12%"}, "Young's modulus": {"bar": "missed, with an error in a change of 21% (23% among films), against a bar of 11% and 64% for predicting no change", "least_change_taken_as_resolved": "26%"}, "refractive index": {"bar": "missed, with an error in a change of 4.1% among films, against a bar of 3.5% and 19% for predicting no change", "least_change_taken_as_resolved": "7%"}, "dielectric constant κ": {"bar": "missed, with an error in a change of 37% (45% among films), against a bar of 15% and 90% for predicting no change", "least_change_taken_as_resolved": "57%"}, "Tauc gap": {"bar": "missed, with an error in a change of 23%, against a bar of 9% and 39% for predicting no change", "least_change_taken_as_resolved": "26%"}, "mean bond length": {"bar": "missed, with an error in a change of 2.7% among films, against a bar of 2% and 22% for predicting no change", "least_change_taken_as_resolved": "4%"}, "mean coordination number": {"bar": "missed, with an error in a change of 13% (15% among films), against a bar of 10% and 69% for predicting no change", "least_change_taken_as_resolved": "17%"}}}, "density_g_per_cm3": {"mean": 7.255, "standard_error": 0.06, "cells": 6}, "youngs_modulus_gpa": {"mean": 85.476, "standard_error": 2.396, "cells": 6}, "refractive_index": {"mean": 1.94, "standard_error": 0.011, "cells": 4}, "static_dielectric_constant": {"mean": 15.719, "standard_error": 0.645, "cells": 4}, "tauc_gap_ev": {"mean": 5.427, "standard_error": 0.028, "cells": 4}, "mean_coordination": {"mean": 6.267, "standard_error": 0.026, "cells": 6}, "mean_bond_length_angstrom": {"mean": 2.305, "standard_error": 0.007, "cells": 6}, "formation_energy_ev_per_atom": {"mean": -3.571, "standard_error": 0.007, "cells": 6}, "reuss_lower_bound_on_youngs_modulus_gpa": 75.488, "neighbours": {"Ba": {"O": {"number": 7.567, "median_distance_angstrom": 2.793}}, "Hf": {"O": {"number": 5.932, "median_distance_angstrom": 2.089}}, "O": {"Ba": {"number": 1.188, "median_distance_angstrom": 2.793}, "Hf": {"number": 2.05, "median_distance_angstrom": 2.089}, "Si": {"number": 0.136, "median_distance_angstrom": 1.631}, "Zr": {"number": 0.251, "median_distance_angstrom": 2.118}}, "Si": {"O": {"number": 4.0, "median_distance_angstrom": 1.631}}, "Zr": {"O": {"number": 6.0, "median_distance_angstrom": 2.118}}}, "spectrum": {"note": "Near and below the gap it includes the defect states that so fast a quench leaves.", "photon_energy_ev": [4.4, 4.9, 5.4, 5.9, 6.4, 6.9, 7.4, 7.9, 8.4], "epsilon_2": [0.0, 0.003, 0.04, 0.269, 0.973, 2.168, 3.351, 4.141, 4.522]}, "notes_on_the_results": {"remarks": ["HSE06's highest filled and lowest empty levels at Γ, which may be a defect's, lie 4.44, 5.06, 5.18, 5.41 eV apart in the cells. It puts the six levels on each side of the gap 1.07 eV further apart, on average, than r²SCAN does.", "Tauc's line is fitted to the cells' mean r²SCAN spectrum of independent electrons, raised by that much, where α is 30,000 to 200,000 cm⁻¹. α first reaches 10,000 cm⁻¹ at 5.60 eV and 100,000 cm⁻¹ at 6.30 eV.", "The cells' own indices are 1.967, 1.922, 1.921, 1.948, and those cells' mean density is 7.243 g/cm³."]}, "run_times": ["melt and quench on the learned potential PET-MAD-S 1.6 (with VASP's single points, to correct its pressure), 6 runs (98 to 101 atoms): 10,487 to 12,619 s each on 4 vCPUs (AMD EPYC).", "r²SCAN+rVV10 relaxation in VASP, 6 runs (98 to 101 atoms): 521 to 2,295 s each on 16 vCPUs (AMD EPYC).", "r²SCAN response to a field in VASP, 4 runs (98 to 101 atoms): 1,405 to 2,961 s each on 16 vCPUs (AMD EPYC, Intel Xeon).", "r²SCAN+rVV10 force constants in VASP, 4 runs (98 to 101 atoms): 610 to 1,290 s each on 16 vCPUs (AMD EPYC, Intel Xeon).", "r²SCAN+rVV10 elastic constants in VASP, 6 runs (98 to 101 atoms): 1,413 to 4,052 s each on 16 vCPUs (AMD EPYC).", "HSE06 levels in VASP, 4 runs (98 to 101 atoms): 264 to 568 s each on 16 vCPUs (AMD EPYC).", "r²SCAN optical spectrum in VASP, 4 runs (98 to 101 atoms): 982 to 1,692 s each on 16 vCPUs (AMD EPYC)."]}